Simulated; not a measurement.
{"formula": "Ba3TeO6", "space_group": "R-3", "property": "relaxed structure and formation energy", "method": {"name": "r²SCAN", "program": "dft", "known_error": "On oxides and halides in our tests, it missed measured formation enthalpies by 0.07 eV per atom and volumes by 1% on average. Its competing phases and elements may have used any of our builds. Put on one zero, their energies agreed within 0.13 meV per atom in nine of ten, but about one magnetic run in fifty ended in another state."}, "notes": ["A learned potential took the relaxation's first steps, and DFT finished it. No distortion of lower symmetry was looked for, except any that an order of spins or orbitals brings, so the crystal may be unstable against one.", "The values with spin–orbit coupling rest on a further run, with no atom moved. All the others leave it out.", "The hull is built from a list of measured and predicted phases of these elements, in the same method. Most of those were relaxed by a learned potential and then loosely by DFT, which in a few left the potential's cell as it was.", "A label such as Ba1 counts that element's sites, in the structure's order.", "The formation energy is relative to bcc Ba, trigonal Te and O₂ molecules.", "The gap in r²SCAN is typically 20 to 30% too narrow, by our tests."], "values": {"formation_energy_eV_per_atom": -2.48, "energy_above_hull_meV_per_atom": 17, "cohesive_energy_eV_per_atom": 5.02, "band_gap_eV": 4.21, "gap_is_direct": false, "least_direct_gap_eV": 4.39, "density_g_per_cm3": 6.18, "volume_Å3_per_atom": 17.09, "magnetic_order": "none", "formation_energy_with_spin_orbit_eV_per_atom": -2.474, "band_gap_with_spin_orbit_eV": 4.21, "least_direct_gap_with_spin_orbit_eV": 4.4, "dimensions_of_bonding": 3, "is_polar": false, "nearest_neighbours_Å": {"Te–O": 1.94, "Ba–O": 2.57}, "neighbours": {"Ba1": "6 O at 2.57 Å [BaO₆ octahedron, angles 85 to 95°]", "Ba2": "9 O (3 at 2.71, 3 at 2.95 and 3 at 3.29 Å) [3 more O at 3.65 Å]", "Te": "6 O at 1.94 Å [TeO₆ octahedron]", "O": "1 Te at 1.94 Å and 4 Ba at 2.57 to 3.29 Å"}, "shortest_distances_of_other_pairs_Å": {"Ba–Te": 3.61, "Ba–Ba": 3.8}, "lowest_mixture_of_other_formulas": [{"formula": "Ba2TeO5", "space_group": "C2/c", "share_of_atoms": 0.8, "formation_energy_eV_per_atom": -2.26, "structure_is_from": "OQMD"}, {"formula": "BaO", "space_group": "Fm-3m", "share_of_atoms": 0.2, "formation_energy_eV_per_atom": -2.759, "structure_is_from": "the Materials Project"}], "energy_above_that_mixture_meV_per_atom": -120}, "structure": {"cell": {"a": 6.321, "c": 14.812}, "sites": [["Ba", "3a", 0, 0, 0], ["Ba", "6c", 0, 0, 0.2564], ["Te", "3b", 0, 0, 0.5], ["O", "18f", 0.0573, 0.454, 0.2425]], "relaxed_in": "r²SCAN", "before_relaxation": {"source": "a calculated one, made by putting other elements into a structure from the Materials Project or the Crystallography Open Database and relaxing it with the learned potential PET-OMat", "space_group": "R-3", "cell": {"a": 6.408, "c": 14.995}, "sites": [["Ba", "3a", 0, 0, 0], ["Ba", "6c", 0, 0, 0.2584], ["Te", "3b", 0, 0, 0.5], ["O", "18f", 0.0579, 0.4522, 0.2429]]}}, "notes_on_the_results": {"notes": ["Through its 6 O, Ba1 shares faces with 2 Ba, edges with 6 Ba, and corners with 6 Te. Through its 9 O, Ba2 shares faces with 1 Ba and 1 Te, edges with 9 Ba and 3 Te, and corners with 6 Ba. Through its 6 O, Te shares faces with 2 Ba, edges with 6 Ba, and corners with 6 Ba.", "The crystal lies 17 meV per atom above another structure of this formula, one built by analogy with a form of Sr₃TeO₆, in space group P-1. That structure has a formation energy of −2.497 eV per atom and 16.6 Å³ per atom, and is listed with 80 atoms in its primitive cell. On its own mesh of k-points, that structure's gap is 4.1 eV in r²SCAN.", "No moments survive from a start with parallel spins.", "The band gap is indirect, from the zone-boundary point k = (0.5, 0, 0.5) to Γ. The least direct gap lies at the zone-boundary point k = (0, 0.5, 1). Here k is in the reciprocal axes of the conventional cell."]}, "run_times": {"relaxation_and_ground_state": ["The learned potential PET-MAD, first guess at the structure, which DFT may not use (10 atoms): 14 s on 4 vCPUs (AMD EPYC).", "r²SCAN single point, 3 runs (10 atoms): from 6 s (6×6×6 k-mesh) to 14 s (4×4×4 k-mesh, spin-polarised) on 4 vCPUs, summing to 26 s.", "r²SCAN relaxation (10 atoms, 4×4×4 k-mesh, 5 steps): 7 s on 4 vCPUs (AMD EPYC).", "r²SCAN single point with band energies, 3 runs (10 atoms, 4×4×4 k-mesh): from 6 s (bands at 47 k-points) to 18 s (bands at 80 k-points) on 4 vCPUs, summing to 30 s.", "r²SCAN+SOC single point with band energies (10 atoms, 50 k-points, bands at 9 k-points): 8 s on 4 vCPUs (AMD EPYC 9R45).", "Together these used 5.7 vCPU-minutes."]}}